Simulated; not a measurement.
{"formula": "Sr2LuSbO6", "space_group": "R-3", "property": "electric field gradients and quadrupole couplings", "method": {"name": "r²SCAN", "program": "dft", "known_error": "In our tests on 74 crystals, 83 quadrupole couplings of various elements lay typically 10% from the measured ones, and within 25% four times in five, though small ones can be far off."}, "notes": ["The gradients are for atoms at rest. Vzz is the tensor's principal value of largest size. A coupling is the size of eQVzz/h, for the isotope's tabulated quadrupole moment Q (Stone, IAEA, INDC(NDS)-0833, 2021).", "Spin–orbit coupling is left out, which can move the gradients at and beside Lu and Sb. In our tests it moved some heavy elements' by next to nothing, and Bi's in Bi₂Se₃ by over half.", "The remaining notes are on the crystal's structure and ground state.", "The gap in r²SCAN is typically 20 to 30% too narrow, by our tests.", "With spin–orbit coupling a gap in r²SCAN is usually too narrow, so it needn't be nearer the real one than the gap without."], "structure": {"cell": {"a": 5.82, "c": 14.072}, "sites": [["Sr", "6c", 0, 0, 0.2524], ["Lu", "3a", 0, 0, 0], ["Sb", "3b", 0, 0, 0.5], ["O", "18f", 0.0187, 0.4458, 0.2473]], "relaxed_in": "r²SCAN", "starting_structure": "a calculated one, made by putting other elements into a structure from the Materials Project or the Crystallography Open Database and relaxing it with the learned potential PET-OMat"}, "values": {"sites": {"Sr": {"Vzz_1e21_V_per_m2": 4.67, "asymmetry": 0.0, "isotope": "87Sr", "quadrupole_coupling_size_MHz": 34.4, "highest_NQR_line_MHz": 5.74}, "Lu": {"Vzz_1e21_V_per_m2": 5.41, "asymmetry": 0.0, "isotope": "175Lu", "quadrupole_coupling_size_MHz": 457, "highest_NQR_line_MHz": 97.9}, "Sb": {"Vzz_1e21_V_per_m2": 0.51, "asymmetry": 0.0, "Vzz_axis": "along c", "isotope": "121Sb", "quadrupole_coupling_size_MHz": 6.7, "highest_NQR_line_MHz": 2.01}, "O": {"Vzz_1e21_V_per_m2": 6.85, "asymmetry": 0.21, "isotope": "17O", "quadrupole_coupling_size_MHz": 4.24, "highest_NQR_line_MHz": 1.26}}}, "ground_state": {"method": "r²SCAN", "program": "dft", "energy_above_hull_meV_per_atom": 0, "magnetic_order": "none"}, "notes_on_the_results": {"notes": ["By Löwdin's projections, Sb's p orbital along the axis of Vzz holds 0.60 electrons, and the two across it 0.59 each on average. These counts move charge from anions to cations, so they compare only between sites with like neighbours, and to about 0.03 electron. In our tests an imbalance of under 0.2 electron followed the gradient poorly."]}, "run_times": {"this_property": ["r²SCAN single point with electric field gradients (10 atoms, 7×7×7 k-mesh): 9 s on 4 vCPUs (AMD EPYC).", "r²SCAN single point (10 atoms, 7×7×7 k-mesh): 9 s on 4 vCPUs (AMD EPYC).", "Together these used 72 vCPU-seconds."]}}